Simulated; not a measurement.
{"formula": "TiSnO4", "space_group": "I4_1md", "property": "point defect", "of": {"defect": "Nb on Ti's site"}, "method": {"name": "HSE06 supercell at one k-point, with the atoms held where r²SCAN left them after a search in PBEsol, and corrected for its size", "program": "VASP 6.6.1, with our DFT code for the band gap and the permittivities, and pydefect 0.10.1 for the correction", "known_error": "Twenty donors' levels were 0.13 eV from measured ones on average, but the eight deeper than 0.1 eV were 0.3 off and the worst 1.2."}, "notes": ["Charges from +1 to −1 were calculated, in a supercell of 96 atoms whose images lie 11.2 Å apart. There, at one mean-value k-point, away from Γ, VASP relaxed ten defect structures with PBEsol, and then, with r²SCAN, the best at each charge that the defect held. A relaxation stops, often at its first step in the second functional, once it is predicted to gain under 4 meV more in the first or 8 meV in the second, and that gain is counted. One that runs out of steps may have up to 50 meV left. The size correction (after Kumagai and Oba) uses a static permittivity of 26 to 137 by axis.", "Only the nearest neighbours are listed, so longer bonds may be left out.", "In such a compound of Ti, HSE06's gap may be too wide as well as too narrow, and the levels' depths err with it.", "The remaining notes are on the crystal's structure and ground state.", "The gap in r²SCAN is typically 20 to 30% too narrow, by our tests."], "caution": "Some of these results are doubtful; see the notes after them.", "structure": {"cell": {"a": 6.618, "c": 6.177}, "sites": [["Ti", "4a", 0, 0, 0], ["Sn", "4a", 0, 0, 0.4978], ["O", "8b", 0, 0.1932, 0.7589], ["O", "8b", 0, 0.1965, 0.2363]], "relaxed_in": "r²SCAN", "starting_structure": "a calculated one from the Alexandria database"}, "values": {"host_band_gap_eV": 3.44, "stable_charges": [1, 0], "further_charges_may_be_stable": true, "transition_levels": [{"charges": "+1/0", "above_valence_band_eV": 3.08, "below_conduction_band_eV": 0.36}]}, "ground_state": {"method": "r²SCAN", "program": "our DFT code", "energy_above_hull_meV_per_atom": 49, "magnetic_order": "none"}, "notes_on_the_results": {"notes": ["VASP then ran HSE06 on two of the defect's structures and on the perfect cell, with the atoms held. Those are the states that were stable in r²SCAN or might become so, with any other spin that lay lowest in PBEsol but that neither of the two could hold, and the hybrid hasn't tested any other charge. The valence-band top is the perfect cell's highest level, moved by r²SCAN's step from its k-point to the true top, and the gap of 3.4 eV is HSE06's by our DFT code. These values leave out spin–orbit coupling, which hardly changes the ground state's gap.", "As the Fermi level rises through the gap, the defect's charge goes from +1 to 0. (+1/0) lies 3.08 eV above the valence-band top and 0.36 eV below the conduction-band bottom. No negative state was found to be stable in the gap (but no starting structure put a second electron into the first one's distortion).", "Counting from the valence-band top, the study from r²SCAN's energies, in the same gap, has (+1/0) at 3.09 eV. That study's energy at a charge of 0 isn't plain r²SCAN's, whose self-interaction tends to spread a carrier. The trapped electron's energy is taken from its orbital, as calculated in the same structure without that carrier.", "At a charge of +1, it has 6 O at 1.97 to 2.02 Å, where Ti had 6 O at 1.95 to 2.01 Å. At a charge of 0, with one unpaired electron and 81% of the atoms' spin on one Nb, it has 6 O at 2.03 to 2.07 Å, where Ti had 6 O at 1.95 to 2.01 Å.", "With self-interaction taken out, the study in r²SCAN traps an electron 0.35 eV from the conduction-band bottom, at a charge of 0. Methods can differ by half an eV or more on such a carrier, even on one structure.", "Where Nb has a partly filled d or f shell, its levels are less sure, since its structures and spins come from semilocal functionals, and a hybrid too can misplace such a shell. At a charge of −1 the extra electrons spread widely from each of the search's usual starting structures that settled in PBEsol, whose conduction band lies too low. So four distorted starting structures were relaxed again at a k-point where that band lies 0.08 eV higher. None gave a settled structure with those electrons localised in the gap. A DX centre isn't ruled out.", "The remaining notes are on the crystal's structure and ground state.", "Another structure of this formula, one from the Materials Project in space group Cmmm, lies 24 meV per atom below the crystal."]}, "run_times": {"this_property": ["Our DFT code, r²SCAN single point (12 atoms, 4×4×4 k-mesh): 8 s on 4 vCPUs (AMD EPYC).", "Our DFT code, HSE06 single point (12 atoms, 4×4×4 k-mesh): 14 s on 16 vCPUs (AMD EPYC).", "Our DFT code, r²SCAN single point with band energies (12 atoms, 5×5×5 k-mesh, bands at 4 k-points): 9 s on 4 vCPUs (AMD EPYC).", "Our DFT code, r²SCAN DFPT Γ-point phonons, permittivity and Born charges with their ground state (12 atoms, 5×5×5 k-mesh, further k-points of its own for the field's response): 26 s on 16 vCPUs (AMD EPYC).", "Our DFT code, r²SCAN DFPT Γ-point phonons with their ground state (12 atoms, 8×8×8 k-mesh): 53 s on 16 vCPUs (AMD EPYC).", "pydefect, finite-size charge corrections, 17 runs: 2 to 3 s each on 4 vCPUs, summing to 39 s.", "Its runs, timed or not, include those on the perfect crystal, and the semilocal search for the defect's structures."]}}